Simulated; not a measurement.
{"series": "CH3C(O)O* → CH2C(O)O* + H* on Ir(111)", "what_changes": "the layer that covers the face", "about": "These values are gathered from the members' own records, and the series may have further members that aren't given here. A pair of members is compared in the methods that have both. The methods disagree on it if two put it in opposite orders, each by more than any stated margin, and it's otherwise too close to tell if one is within that margin. Signs are counted likewise. A percentage is null where the mean size is within the margin. Agreement between methods doesn't show that they're right.", "quantities": [{"quantity": "the top above the reactants, in eV", "methods_and_checks": ["Plane-wave PAW DFT. rev-vdW-DF2 made the structures and vibrations, from starts that learned potentials proposed, and r²SCAN+rVV10, optB88-vdW and RPBE are single points on those structures. optB88-vdW is close kin to rev-vdW-DF2, so their agreement shows little. RPBE has no dispersion, so it binds large fragments too weakly, to the slab and to each other. A star marks what is adsorbed. Energies are electronic, with no zero-point energy unless they say so. PET-MAD ran with D3 dispersion. A covered cell keeps its whole layer, and no barrier to getting through that is counted. Against 15 barriers of small molecules on Ru, Rh, Ir and NiAl, derived from measurements (three are those of functionals that match molecular beams, one of them RPBE), the mean absolute error was 0.41 eV (46% of the mean size) in rev-vdW-DF2, 0.50 (55%) in r²SCAN+rVV10, 0.35 (39%) in optB88-vdW and 0.16 (18%) in RPBE. On average rev-vdW-DF2 put the 7 from the gas 0.56 eV (77%) too low, the 5 splittings on the surface 0.29 eV (31%) too low and the 3 recombinations 0.28 eV (22%) too high. In rev-vdW-DF2, 29 differences between them of over 0.2 eV (0.87 on average) were 58% off, and 86% had the right sign. So rev-vdW-DF2 missed our pass mark (0.2 eV and 25%, with differences under 50% off and 85% right in sign). RPBE met it. Trends between faces are barely tested. No measured case had a halogen, a precursor or a large ligand, or was on Mo or a silicide. That check is of clean faces. Among spectators only two values were checked, water's binding among O on Ru and CO's barrier to burning among O on Rh (with 0.44 of a layer, against the measured 0.5), and the mean absolute error was 0.18 eV (20% of the mean size) in rev-vdW-DF2, 0.33 (37%) in r²SCAN+rVV10, 0.18 (21%) in optB88-vdW and 0.27 (30%) in RPBE. These are too few for a pass."], "members": [{"member": "none", "rev-vdW-DF2": 1.3, "r²SCAN+rVV10": 1.21, "optB88-vdW": 1.42, "RPBE": 1.68}, {"member": "O*, 10 in the cell, or 9.7 a nm²", "note": "Its own record lists doubts. ", "rev-vdW-DF2": 1.96, "r²SCAN+rVV10": 2.04, "optB88-vdW": 2.0, "RPBE": 2.23}], "agreement": {"margin": 0.05, "all methods but RPBE": {"on_each_member's_sign": {"agree": 2, "disagree": 0}, "on_each_pair's_order": {"agree": 1, "disagree": 0}}, "all methods": {"on_each_member's_sign": {"agree": 2, "disagree": 0}, "on_each_pair's_order": {"agree": 1, "disagree": 0}}, "r²SCAN+rVV10 against rev-vdW-DF2": {"on_each_member's_sign": {"agree": 2, "disagree": 0}, "on_each_pair's_order": {"agree": 1, "disagree": 0}, "mean_difference": -0.005, "mean_absolute_difference_as_percent_of_the_mean_size": 5.2, "mean_absolute_difference_in_changes_between_members_as_percent_of_their_mean_size": 25.8}, "optB88-vdW against rev-vdW-DF2": {"on_each_member's_sign": {"agree": 2, "disagree": 0}, "on_each_pair's_order": {"agree": 1, "disagree": 0}, "mean_difference": 0.08, "mean_absolute_difference_as_percent_of_the_mean_size": 4.9, "mean_absolute_difference_in_changes_between_members_as_percent_of_their_mean_size": 12.1}, "RPBE against rev-vdW-DF2": {"on_each_member's_sign": {"agree": 2, "disagree": 0}, "on_each_pair's_order": {"agree": 1, "disagree": 0}, "mean_difference": 0.325, "mean_absolute_difference_as_percent_of_the_mean_size": 19.9, "mean_absolute_difference_in_changes_between_members_as_percent_of_their_mean_size": 16.7}}}]}